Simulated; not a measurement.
{"material": "AlN with Mg on 8.33% of the cation sites and Hf on 8.33% of the cation sites, stress-free", "wanted": "its permittivity, stiffness and piezoelectric constants", "series": ["AlN with 4 Mg on cation sites and 4 X on cation sites, in a cell of 48 formula units, stress-free: the element X changes", "AlN with n Mg on cation sites and n Hf on cation sites, in a cell of 48 formula units, stress-free: the number n changes", "Wurtzites with 4 Mg on cation sites and 4 Hf on cation sites, in a cell of 48 formula units, stress-free: the host changes", "AlN with 4 X on cation sites and 4 Hf on cation sites, in a cell of 48 formula units, stress-free: the element X changes"], "method": "Plane-wave PAW DFT in our DFT code, at 0 K, in a neutral periodic cell of 48 formula units, Al40Mg4Hf4N48, with a smooth cutoff centred at 570 eV (510 in HSE06). Structures were searched with the learned potential PET-MAD, and relaxed on the forces of r²SCAN+rVV10. The cations are in one fixed quasi-random arrangement. The cell's a and c are relaxed, and it keeps its hexagonal shape. Values in r²SCAN, PBEsol, LDA and HSE06 are each relaxed again in that functional, on its own lattice. Gaps are between the last filled and the first empty level on four k-points that include Γ, after a search for lower electronic states. Optical permittivities and Born charges are by perturbation theory, on k-points that our DFT code refines. The ions' harmonic response, the stiffness and the Berry phases are by finite differences on the k-point (¼, ¼, ¼), and in HSE06 on those four points.", "definitions": "Permittivities are relative and at fixed strain, stiffnesses are at fixed field, and piezoelectric constants are the proper ones. All are those of one domain, with no part from moving walls, hopping defects or a change of phase. Axis 3 is c, from a cation to the anion that it bonds along c, and the tensors are averaged about it. d33f = e33/C33 and e31f = e31 − e33·C13/C33 are a clamped film's, kt² = e33²/(e33² + ε₀·ε33·C33), and the sound speed is the longitudinal one at open circuit. The effective polar frequency is that at which one vibration with all the Born charges' strength would give the ions' part of the permittivity. The shifts are means along axis 3, for a field or a strain along it, and linearity is tested only there. Coordinations are Hoppe's effective ones.", "known_errors": ["Mean errors of r²SCAN+rVV10 against measurements at room temperature, with marks that were set beforehand: undoped wurtzites' stiffness, 5% on 15 values (mark 10%); undoped wurtzites' piezoelectric constants, 17% on 6 values (mark 20%); undoped wurtzites' static permittivity, 8% on 5 values (mark 15%); AlScN's stiffness, 5% on 14 values (mark 10%) and 8% on 6 changes with doping (mark 50%); AlScN's piezoelectric constants e, 10% on 11 values (mark 20%) and 22% on 2 changes with doping (mark 50%); AlScN's piezoelectric constants d, 13% on 7 values (mark 30%); d33 in wurtzite alloys other than AlScN, 57% on 4 values (mark 30%), which misses; their gain in d33, 37% on 6 changes with doping (mark 50%); AlN alloys' coupling, 36% on 7 values (mark 30%) and 65% on 2 changes with doping (mark 50%), which misses; AlN alloys' sound speed, 6% on 5 values (mark 7%) and 20% on 3 changes with doping (mark 50%); AlN alloys' static permittivity, 19% on 8 values (mark 20%); wurtzites' optical permittivity, 12% on 11 values (mark 10%) and 37% on 5 changes with doping (mark 50%), which misses.", "For AlN and its alloys alone, the sizes were off by these amounts: static permittivity −35 to +15% (9 values); constants e −13 to +24% (14 values); constants d −22 to +28% (9 values); coupling −4 to +94% (7 values); stiffness −16 to +14% (19 values); optical permittivity −6 to −3% (3 values).", "Most alloys' measured values are films' or resonators', and laboratories differ by up to about half, so that error may not all be the method's. Strained films, GaN's piezoelectric constants and hosts other than AlN, GaN and ZnO weren't checked against measurements.", "Against denser k-meshes, in three alloys, the semilocal permittivities, stiffnesses and e33 moved by 0.2% at most, and the shears' e by under 2%.", "In 8 polar cells VASP, along our DFT code's patterns of shifts, differed on average by 12.6% in the ions' part of ε33, 1.2% in e33 and 0.3% in C33.", "In 12 nitride alloys, the standard deviation between two or three quasi-random arrangements was 0 to 8% in e33, 1 to 12% in d33f and 0 to 5% in ε33."], "phases": {"wurtzite": {"static_permittivity_33": {"r²SCAN+rVV10": 10.76, "r²SCAN": 10.79, "PBEsol": 11.57, "LDA": 11.28, "HSE06": 10.79}, "static_permittivity_11": {"r²SCAN+rVV10": 8.32, "r²SCAN": 8.34, "PBEsol": 8.86, "LDA": 8.66, "HSE06": 8.27}, "optical_permittivity_33": {"r²SCAN+rVV10": 4.74, "r²SCAN": 4.72, "PBEsol": 5.19, "LDA": 5.1, "HSE06": 4.61}, "optical_permittivity_11": {"r²SCAN+rVV10": 4.49, "r²SCAN": 4.47, "PBEsol": 4.88, "LDA": 4.81, "HSE06": 4.37}, "e33_C_per_m2": {"r²SCAN+rVV10": 1.91, "r²SCAN": 1.85, "PBEsol": 1.99, "LDA": 2.07, "HSE06": 1.92}, "e31_C_per_m2": {"r²SCAN+rVV10": -0.67, "r²SCAN": -0.64, "PBEsol": -0.7, "LDA": -0.73, "HSE06": -0.66}, "e15_C_per_m2": {"r²SCAN+rVV10": -0.31, "r²SCAN": -0.29, "PBEsol": -0.33, "LDA": -0.35, "HSE06": -0.31}, "d33_pm_per_V": {"r²SCAN+rVV10": 8.9, "r²SCAN": 8.5, "PBEsol": 10.5, "LDA": 10.6, "HSE06": 9.1}, "d31_pm_per_V": {"r²SCAN+rVV10": -3.4, "r²SCAN": -3.2, "PBEsol": -4.1, "LDA": -4.1, "HSE06": -3.5}, "d15_pm_per_V": {"r²SCAN+rVV10": -2.8, "r²SCAN": -2.6, "PBEsol": -3.3, "LDA": -3.3, "HSE06": -2.8}, "d33f_pm_per_V": {"r²SCAN+rVV10": 6.26, "r²SCAN": 6.06, "PBEsol": 7.16, "LDA": 7.14, "HSE06": 6.4}, "e31f_C_per_m2": {"r²SCAN+rVV10": -1.4, "r²SCAN": -1.33, "PBEsol": -1.52, "LDA": -1.6, "HSE06": -1.41}, "thickness_coupling_kt2_percent": {"r²SCAN+rVV10": 11.1, "r²SCAN": 10.5, "PBEsol": 12.2, "LDA": 12.9, "HSE06": 11.4}, "C33_GPa": {"r²SCAN+rVV10": 305, "r²SCAN": 305, "PBEsol": 278, "LDA": 290, "HSE06": 301}, "C11_GPa": {"r²SCAN+rVV10": 358, "r²SCAN": 356, "PBEsol": 333, "LDA": 349, "HSE06": 357}, "C12_GPa": {"r²SCAN+rVV10": 142, "r²SCAN": 139, "PBEsol": 138, "LDA": 146, "HSE06": 142}, "C13_GPa": {"r²SCAN+rVV10": 117, "r²SCAN": 114, "PBEsol": 115, "LDA": 122, "HSE06": 117}, "C44_GPa": {"r²SCAN+rVV10": 110, "r²SCAN": 110, "PBEsol": 100, "LDA": 104, "HSE06": 111}, "sound_speed_along_c_km_per_s": {"r²SCAN+rVV10": 9.17, "r²SCAN": 9.17, "PBEsol": 8.85, "LDA": 8.97, "HSE06": 9.13}, "gap_eV": {"r²SCAN+rVV10": 3.16, "r²SCAN": 3.18, "PBEsol": 2.71, "LDA": 2.7, "HSE06": 3.98}, "lattice_constants_A": {"r²SCAN+rVV10": [3.171, 4.999], "r²SCAN": [3.175, 5.008], "PBEsol": [3.18, 5.004], "LDA": [3.155, 4.962], "HSE06": [3.174, 4.994]}, "what_explains_them_in_r²SCAN+rVV10": {"c_over_a": 1.576, "mean_u": 0.3864, "least_and_most_buckling_of_a_column_A": [0.34, 0.64], "volume_per_cation_site_A3": 21.77, "density_g_per_cm3": 4.073, "by_element": {"Al": {"coordination": 4.0, "bond_A": 1.896, "bader_charge_e": 2.5, "born_charge_11_33_e": [2.56, 2.72], "shift_against_N_pm_per_MV_per_cm": 0.24, "shift_against_N_pm_per_percent_of_strain": 0.97}, "Mg": {"coordination": 4.0, "bond_A": 2.053, "bader_charge_e": 1.69, "born_charge_11_33_e": [1.83, 2.05], "shift_against_N_pm_per_MV_per_cm": 0.29, "shift_against_N_pm_per_percent_of_strain": 1.44}, "Hf": {"coordination": 4.0, "bond_A": 2.038, "bader_charge_e": 2.33, "born_charge_11_33_e": [3.51, 4.02], "shift_against_N_pm_per_MV_per_cm": 0.39, "shift_against_N_pm_per_percent_of_strain": 2.16}, "N": {"coordination": 3.9, "bond_A": 1.914, "bader_charge_e": -2.42, "born_charge_11_33_e": [-2.58, -2.78]}}, "largest_shear_stress_that_the_held_shape_leaves_GPa": 0.3, "effective_polar_frequency_11_33_per_cm": [644, 551], "ions'_part_of_the_permittivity_33": {"linear": 6.02, "between fields of ±1 MV/cm": 6.02}, "with_the_ions_clamped": {"e33_C_per_m2": -0.43, "C33_GPa": 432}, "ions'_part_of_e33_C_per_m2": {"linear": 2.34, "between strains of ±0.5%": 2.34}}}}, "changes": {"from": "AlN, stress-free", "the wurtzite phase's static permittivity along c": {"r²SCAN+rVV10": 1.61, "r²SCAN": 1.62, "PBEsol": 1.78, "LDA": 1.75, "HSE06": 1.64, "methods_agree_on_the_sign": "yes"}, "the wurtzite phase's e33, in C/m²": {"r²SCAN+rVV10": 0.4, "r²SCAN": 0.39, "PBEsol": 0.4, "LDA": 0.43, "HSE06": 0.39, "methods_agree_on_the_sign": "yes"}, "the wurtzite phase's d33 with its plane clamped, in pm/V": {"r²SCAN+rVV10": 2.34, "r²SCAN": 2.25, "PBEsol": 2.68, "LDA": 2.71, "HSE06": 2.38, "methods_agree_on_the_sign": "yes"}, "the wurtzite phase's thickness coupling kt², in %": {"r²SCAN+rVV10": 4.3, "r²SCAN": 4.1, "PBEsol": 4.6, "LDA": 5.0, "HSE06": 4.3, "methods_agree_on_the_sign": "yes"}, "the wurtzite phase's C33, in GPa": {"r²SCAN+rVV10": -79, "r²SCAN": -79, "PBEsol": -76, "LDA": -81, "HSE06": -80, "methods_agree_on_the_sign": "yes"}}, "r²SCAN+rVV10_structure_of_the_wurtzite_phase": {"cell_A": [[9.513, 0.0, 0.0], [0.0, 10.985, 0.0], [0.0, 0.0, 9.998]], "fractional_positions": {"Al": "0.9996 0.9997 0.9984; 0.1658 0.2465 0.9980; 0.0018 0.1615 0.2510; 0.1639 0.4076 0.2490; 0.9988 0.9988 0.5020; 0.1636 0.2452 0.5023; 0.9996 0.1655 0.7500; 0.1641 0.4120 0.7522; 0.0055 0.5026 0.9943; 0.1598 0.7558 0.9954; 0.0019 0.6725 0.2544; 0.1624 0.9249 0.2521; 0.9966 0.5006 0.5081; 0.1605 0.7584 0.5054; 0.0002 0.6685 0.7495; 0.1652 0.9200 0.7508; 0.3325 0.0001 0.9973; 0.5013 0.2485 0.9992; 0.3319 0.1678 0.2497; 0.5010 0.4028 0.2484; 0.5024 0.2428 0.5023; 0.3342 0.1627 0.7505; 0.3325 0.4921 0.0010; 0.4996 0.7558 0.9906; 0.5017 0.9293 0.2547; 0.5032 0.7585 0.5098; 0.4983 0.9196 0.7509; 0.8325 0.2455 0.9932; 0.6662 0.1592 0.2524; 0.6692 0.9981 0.5024; 0.8334 0.2453 0.5058; 0.6651 0.1654 0.7502; 0.8351 0.4163 0.7546; 0.6625 0.4986 0.9901; 0.8394 0.7534 0.9934; 0.8361 0.9236 0.2527; 0.6721 0.4986 0.5123; 0.8368 0.7529 0.5075; 0.6701 0.6696 0.7515; 0.8358 0.9179 0.7513", "Mg": "0.3321 0.0025 0.4990; 0.5011 0.4101 0.7517; 0.3308 0.6695 0.7570; 0.6673 0.0003 0.9959", "Hf": "0.3277 0.6707 0.2276; 0.3322 0.4966 0.4946; 0.8376 0.4127 0.2427; 0.6689 0.6733 0.2467", "N": "0.9991 0.0025 0.1897; 0.1620 0.2472 0.1892; 0.9975 0.1651 0.4415; 0.1488 0.4107 0.4379; 0.9989 0.0028 0.6912; 0.1648 0.2479 0.6927; 0.9999 0.1661 0.9403; 0.1661 0.4137 0.9437; 0.0137 0.5088 0.1875; 0.1511 0.7623 0.1876; 0.9987 0.6641 0.4436; 0.1532 0.9143 0.4368; 0.0001 0.4993 0.6969; 0.1547 0.7573 0.6917; 0.0012 0.6654 0.9400; 0.1650 0.9188 0.9432; 0.3313 0.0023 0.1936; 0.5030 0.2424 0.1918; 0.3316 0.1832 0.4356; 0.5178 0.4111 0.4399; 0.3304 0.9990 0.7027; 0.4994 0.2355 0.6871; 0.3327 0.1680 0.9441; 0.4975 0.4158 0.9563; 0.3329 0.4835 0.2023; 0.5018 0.7680 0.1839; 0.3332 0.6794 0.4395; 0.5119 0.9134 0.4402; 0.3209 0.4943 0.6904; 0.5109 0.7543 0.6951; 0.3297 0.6633 0.9767; 0.4885 0.9136 0.9380; 0.6699 0.9989 0.2020; 0.8343 0.2373 0.1875; 0.6706 0.1651 0.4428; 0.8343 0.4152 0.4476; 0.6700 0.9995 0.6939; 0.8344 0.2514 0.6944; 0.6664 0.1786 0.9366; 0.8365 0.4177 0.9515; 0.6565 0.4961 0.1856; 0.8457 0.7571 0.1880; 0.6688 0.6650 0.4504; 0.8350 0.9146 0.4437; 0.6791 0.5054 0.6977; 0.8352 0.7508 0.6948; 0.6683 0.6678 0.9488; 0.8460 0.9119 0.9376"}}, "run_times": ["one phase's search with PET-MAD, and its r²SCAN+rVV10 relaxations in our DFT code, 2 runs (96 atoms): 154 to 206 s each on 8 vCPUs (AMD EPYC).", "r²SCAN+rVV10 relaxations and responses to fields and strains, for 1 phase, in our DFT code (96 atoms): 629 s on 16 vCPUs (AMD EPYC).", "the phases relaxed again in r²SCAN, in our DFT code, with steps from PET-MAD (96 atoms): 47 s on 8 vCPUs (AMD EPYC).", "r²SCAN relaxations and responses to fields and strains, for 1 phase, in our DFT code (96 atoms): 455 s on 16 vCPUs (AMD EPYC).", "the phases relaxed again in PBEsol, in our DFT code, with steps from PET-MAD (96 atoms): 32 s on 8 vCPUs (AMD EPYC).", "PBEsol relaxations and responses to fields and strains, for 1 phase, in our DFT code (96 atoms): 346 s on 16 vCPUs (AMD EPYC).", "the phases relaxed again in LDA, in our DFT code, with steps from PET-MAD (96 atoms): 49 s on 8 vCPUs (AMD EPYC).", "LDA relaxations and responses to fields and strains, for 1 phase, in our DFT code (96 atoms): 241 s on 16 vCPUs (AMD EPYC).", "HSE06 relaxations and responses to fields and strains, for 1 phase, in our DFT code (96 atoms): 116 s on one H200."]}